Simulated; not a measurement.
{"series": "Ir(cyclo[CCHCHCHCH])(CH2CHCHCH2)*, on the clean faces of conductors", "what_changes": "the face", "about": "These values are gathered from the members' own records, and the series may have further members that aren't given here. A pair of members is compared in the methods that have both. The methods disagree on it if two put it in opposite orders, each by more than any stated margin, and it's otherwise too close to tell if one is within that margin. Signs are counted likewise. A percentage is null where the mean size is within the margin. Agreement between methods doesn't show that they're right.", "quantities": [{"quantity": "the energy of Ir(solid) + 9 CH4(g) → Ir(cyclo[CCHCHCHCH])(CH2CHCHCH2)* + 13 H2(g), in eV", "methods_and_checks": ["Plane-wave PAW DFT. rev-vdW-DF2 made the structures and vibrations, from starts that learned potentials proposed, and r²SCAN+rVV10, optB88-vdW and RPBE are single points on those structures. optB88-vdW is close kin to rev-vdW-DF2, so their agreement shows little, and RPBE has no dispersion, so it binds large fragments too weakly. A star marks what is adsorbed. Each fragment is alone in its cell on a clean face, where a film that grows is crowded and rough. Energies are electronic, with no zero-point energy unless they say so. Against 9 binding energies of H, O and small molecules on Ru, Rh and Ir, derived from measurements, the mean absolute error was 0.33 eV (29% of the mean size) in rev-vdW-DF2, 0.49 (43%) in r²SCAN+rVV10, 0.33 (29%) in optB88-vdW and 0.29 (25%) in RPBE. In rev-vdW-DF2, all of them were too strong. RPBE's error is mostly that of NH₃ and two alkanes, which it binds too weakly or not at all. In rev-vdW-DF2, 7 differences between them of over 0.2 eV (0.61 on average) were 25% off, and 100% had the right sign. So rev-vdW-DF2 missed our pass mark (0.2 eV and 25%, with differences under 50% off and 85% right in sign). Trends between faces are barely tested. No measured case had a halogen, a precursor or a large ligand, or was on Mo or a compound. In all 26 whole reactions that were checked against tabulated enthalpies (of metal halides, carbonyls and RuO₄), all four methods put the way from the gaseous precursor to the film too far uphill, by a mean 1.6 to 1.9 eV a molecule (47% to 57% of the mean size). Their spread doesn't show this error, and how it's shared among the steps is unknown."], "members": [{"member": "Ir(100)", "note": "It has a ring that lies on the slab, and holds its Ir by only one carbon, so it's well on the way to splitting.", "rev-vdW-DF2": 6.3, "r²SCAN+rVV10": 6.95, "optB88-vdW": 6.45, "RPBE": 9.56}, {"member": "Ir(111)", "note": "It has a ring that lies on the slab, and holds its Ir by only one carbon, so it's well on the way to splitting.", "rev-vdW-DF2": 7.76, "r²SCAN+rVV10": 8.36, "optB88-vdW": 7.91, "RPBE": 11.21}, {"member": "Ir(211)", "note": "It has a ring that lies on the slab, and holds its Ir by only one carbon, so it's well on the way to splitting.", "rev-vdW-DF2": 5.85, "r²SCAN+rVV10": 6.44, "optB88-vdW": 6.03, "RPBE": 9.02}], "agreement": {"margin": 0.05, "all methods but RPBE": {"on_each_member's_sign": {"agree": 3, "disagree": 0}, "on_each_pair's_order": {"agree": 3, "disagree": 0}}, "all methods": {"on_each_member's_sign": {"agree": 3, "disagree": 0}, "on_each_pair's_order": {"agree": 3, "disagree": 0}}, "r²SCAN+rVV10 against rev-vdW-DF2": {"on_each_member's_sign": {"agree": 3, "disagree": 0}, "on_each_pair's_order": {"agree": 3, "disagree": 0}, "mean_difference": 0.613, "mean_absolute_difference_as_percent_of_the_mean_size": 9.2, "mean_absolute_difference_in_changes_between_members_as_percent_of_their_mean_size": 3.1}, "optB88-vdW against rev-vdW-DF2": {"on_each_member's_sign": {"agree": 3, "disagree": 0}, "on_each_pair's_order": {"agree": 3, "disagree": 0}, "mean_difference": 0.16, "mean_absolute_difference_as_percent_of_the_mean_size": 2.4, "mean_absolute_difference_in_changes_between_members_as_percent_of_their_mean_size": 1.6}, "RPBE against rev-vdW-DF2": {"on_each_member's_sign": {"agree": 3, "disagree": 0}, "on_each_pair's_order": {"agree": 3, "disagree": 0}, "mean_difference": 3.29, "mean_absolute_difference_as_percent_of_the_mean_size": 49.6, "mean_absolute_difference_in_changes_between_members_as_percent_of_their_mean_size": 14.7}}}]}